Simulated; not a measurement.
{"formula": "Y2ZnSi2", "space_group": "C2/m", "property": "Bader charges", "method": {"name": "r²SCAN, with Bader's analysis of the density", "program": "our DFT code", "known_error": "In our tests on over 100 crystals, our DFT code's and VASP's mean charges of an element differed by 0.01 e in the median, and by about 0.3 e at most, in perchlorates, where our DFT code's match a calculation with all the electrons."}, "notes": ["Sites are numbered by element in the order of the structure's list, and are given only where an element's atoms differ by 0.05 e or more.", "A Bader charge is not an oxidation state: in a salt it's usually smaller, and in an alloy it also counts how the atoms share the space.", "Our own script averages the atoms' charges, and gives any maximum of the density on a bond between two like atoms of a non-metal or metalloid to those atoms.", "Electrons between the atoms, as in an electride, count as an atom's unless the density has a maximum there."], "values": {"mean_charges_e": {"Y": 1.58, "Zn": -0.65, "Si": -1.26}, "charges_of_unlike_sites_e": {"Y1": 1.53, "Y2": 1.64, "Si1": -1.03, "Si2": -1.48}, "mean_basin_volumes_Å3": {"Y": 16.5, "Zn": 19.3, "Si": 25.0}}, "structure": {"cell": {"a": 10.648, "b": 4.177, "c": 10.424, "beta": 118.07}, "sites": [["Y", "4i", 0.1053, 0, 0.41], ["Y", "4i", 0.2905, 0, 0.8469], ["Zn", "4i", 0.4437, 0, 0.1905], ["Si", "4i", 0.0389, 0, 0.9128], ["Si", "4i", 0.3824, 0, 0.3889]], "relaxed_in": "r²SCAN", "starting_structure": "a calculated one from the Alexandria database"}, "ground_state": {"method": "r²SCAN", "program": "our DFT code", "energy_above_hull_meV_per_atom": 61, "magnetic_order": "none"}, "run_times": {"this_property": ["Our DFT code, r²SCAN single point with Bader charges (10 atoms, 480 k-points): 11 s on 16 vCPUs (AMD EPYC)."]}}